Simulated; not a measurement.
{"formula": "V3Zn3Al", "space_group": "P6_3/m", "property": "plasma frequency and Fermi velocity", "method": {"name": "r²SCAN", "program": "The DFT code and BoltzTraP2 26.3.1", "known_error": "In our tests on 28 metals, its plasma frequencies missed the measured ones by 13% in the median and were mostly too high, most of all in the magnets Fe and FeSn, at 1.7 and 2.6 times the measured."}, "notes": ["BoltzTraP2 interpolated the bands from 300 irreducible k-points. The sums over the Fermi surface are at 300 K, without spin–orbit coupling, averaged over magnetic domains. The plasma frequency is Drude's, unscreened. All electrons are taken to have one mean free path λ, which isn't calculated. Correlations that make electrons heavier are left out.", "These are the figures of the magnetic order that is given, and can change much with that order.", "The remaining notes are on the crystal's structure and ground state.", "r²SCAN can give a metal moments that are too large, or that the real one lacks, and can choose the wrong order.", "r²SCAN's large moments on V made several metals' volumes over 5% too large in our tests."], "caution": "The crystal's structure or ground state is in some doubt; see the notes after the results.", "values": {"plasma_frequency_eV": 1.76, "rms_fermi_velocity_1e5_m_per_s": 1.66, "resistivity_times_mean_free_path_1e-16_ohm_m2": 28.2, "lowest_plasma_frequency_eV": 1.43, "highest_plasma_frequency_eV": 2.27, "resistivity_times_mean_free_path_along_best_axis_1e-16_ohm_m2": 17.9, "resistivity_times_mean_free_path_along_worst_axis_1e-16_ohm_m2": 39.7}, "structure": {"cell": {"a": 7.208, "c": 4.372}, "sites": [["V", "6h", 0.4735, 0.0996, 0.25], ["Zn", "6h", 0.047, 0.8096, 0.25], ["Al", "2c", "1/3", "2/3", 0.25]], "relaxed_in": "r²SCAN", "starting_structure": "a calculated one from the Alexandria database"}, "ground_state": {"method": "r²SCAN", "program": "dft", "energy_above_hull_meV_per_atom": 83, "magnetic_order": "antiferromagnetic"}, "notes_on_the_results": {"notes": ["The plasma frequency is 1.43 eV in the ab plane and 2.27 along c, with a root mean square of 1.76. On their own k-mesh, these sums have 0.60 states per eV and atom at the Fermi level.", "The resistivity times λ is 39.7 × 10⁻¹⁶ Ω m² in the ab plane and 17.9 along c, with a harmonic mean of 28.2.", "The remaining notes are on the crystal's structure and ground state.", "In its magnetic order, a distortion strains the crystal by up to 1.0% and shifts atoms by up to 0.09 Å, which is averaged out in the structure that is given."]}, "run_times": {"this_property": ["r²SCAN single point with band energies, 3 runs (14 atoms, 528 k-points, spin-polarised): from 57 s (bands at 113 k-points) to 1.7 min (bands at 320 k-points) on 16 vCPUs (AMD EPYC), summing to 3.9 min.", "BoltzTraP2, band interpolation and Boltzmann transport, 2 runs (14 atoms, 14 bands): 4 s (113 irreducible k-points) and 4 s (300 irreducible k-points) on 4 vCPUs (Intel Xeon).", "Together these used 63 vCPU-minutes."]}}